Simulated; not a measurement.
{"formula": "CuMn2Ti3(PO4)6", "space_group": "P1", "property": "band gap and magnetic moments under pressure", "method": {"name": "r²SCAN+U (U = 1.7 eV on Mn and 1.4 eV on Ti), from cells of slightly less and more volume with the shape and atoms relaxed, at 0 K", "program": "dft", "known_error": "In our tests of r²SCAN on nine mostly stiff crystals without moments, the gap's dE/d ln V was on average 1.0 eV from the measured one and its dE/dP 7 meV per GPa, though a soft crystal's error per GPa can be many times that, and those tests say nothing of a magnet's slopes."}, "notes": ["The remaining notes are on the crystal's structure and ground state.", "r²SCAN binds monovalent Cu in oxides too weakly against divalent Cu and the metal, by about 0.1 eV for each Cu atom in our test against measurement. So it makes Cu₂O unstable against CuO and Cu, though the real one is stable.", "r²SCAN+U can choose the wrong magnetic order, or give one to a crystal that really has none."], "caution": "Some of these results are doubtful; see the notes after them.", "structure": {"cell": {"a": 8.507, "b": 8.524, "c": 8.535, "alpha": 90.73, "beta": 119.28, "gamma": 119.36}, "sites": [["Cu", "1a", 0, 0, 0], ["Mn", "1a", 0.2892, 0.8671, 0.1492], ["Mn", "1a", 0.2957, 0.3633, 0.6538], ["Ti", "1a", 0.003, 0.5063, 0.5082], ["Ti", "1a", 0.5832, 0.7177, 0.2967], ["Ti", "1a", 0.5917, 0.2149, 0.8017], ["P", "1a", 0.087, 0.9079, 0.6942], ["P", "1a", 0.0984, 0.4041, 0.9086], ["P", "1a", 0.5023, 0.8104, 0.6088], ["P", "1a", 0.5083, 0.3204, 0.4087], ["P", "1a", 0.7939, 0.6072, 0.11], ["P", "1a", 0.7998, 0.1077, 0.1955], ["O", "1a", 0.1067, 0.9102, 0.8817], ["O", "1a", 0.1097, 0.7505, 0.6425], ["O", "1a", 0.1289, 0.4382, 0.7436], ["O", "1a", 0.1307, 0.2519, 0.9613], ["O", "1a", 0.2675, 0.5994, 0.0722], ["O", "1a", 0.2699, 0.1013, 0.7144], ["O", "1a", 0.3004, 0.6166, 0.5671], ["O", "1a", 0.3535, 0.1336, 0.2492], ["O", "1a", 0.4716, 0.303, 0.57], ["O", "1a", 0.4788, 0.8101, 0.4164], ["O", "1a", 0.4923, 0.979, 0.6608], ["O", "1a", 0.4933, 0.4856, 0.3492], ["O", "1a", 0.6149, 0.9429, 0.2045], ["O", "1a", 0.6178, 0.445, 0.9156], ["O", "1a", 0.6708, 0.6705, 0.1476], ["O", "1a", 0.6796, 0.1706, 0.0342], ["O", "1a", 0.7, 0.8234, 0.7606], ["O", "1a", 0.7437, 0.3808, 0.4934], ["O", "1a", 0.8676, 0.8666, 0.5285], ["O", "1a", 0.87, 0.3545, 0.8478], ["O", "1a", 0.8817, 0.5271, 0.2668], ["O", "1a", 0.9288, 0.0567, 0.1628], ["O", "1a", 0.9607, 0.2686, 0.3912], ["O", "1a", 0.9847, 0.765, 0.1124]], "relaxed_in": "r²SCAN+U (U = 1.7 eV on Mn and 1.4 eV on Ti)", "starting_structure": "a calculated one from the Materials Project"}, "values": {"gap_slope_with_pressure_meV_per_GPa": null, "gap_slope_with_log_volume_eV": null, "least_direct_gap_slope_with_log_volume_eV": -0.18, "log_moment_slope_with_log_volume": 0.03, "hydrostatic_bulk_modulus_GPa": 125}, "ground_state": {"method": "r²SCAN+U", "program": "dft", "energy_above_hull_meV_per_atom": 28, "band_gap_eV": 1.0, "magnetic_order": "ferrimagnetic", "kind_of_order_is_decided_in_this_method": false}, "notes_on_the_results": {"notes": ["With 2% less and more volume (steps of 0.02 in ln V), and the shape and atoms relaxed, in the same magnetic order, the pressure changes by +2.53 and −2.48 GPa, which is a bulk modulus of 125 GPa. Each 1% of volume changes a by 0.33%, b by 0.33% and c by 0.31%, and the angles too.", "The r²SCAN+U gap changes by +9 meV when squeezed and by −1 meV when stretched. Those make no single slope. The squeezed side alone gives a dE/d ln V of −0.47 eV and the stretched side −0.04, and neither counts as a result.", "The least direct gap changes by +7 meV when squeezed and by 0 meV when stretched, so its dE/d ln V is −0.18 eV and its dE/dP is 1.4 meV per GPa. The two sides differ, so that slope is rough.", "The integral of the spin density's size, which is 0.30 μB per atom, changes by −0.06% when squeezed and by +0.06% when stretched, so d ln m/d ln V is 0.03. The net moment doesn't change.", "A slope of under 1 eV in the volume is within the method's error, so even its sign is unsure.", "The remaining notes are on the crystal's structure and ground state.", "The crystal's relaxation began in space group R3 with 36 atoms in the primitive cell, and didn't keep that symmetry.", "The magnetic order is undecided, since the lowest states are too close to rank with confidence.", "The crystal has moments on Cu, which has no U, and in our tests on such compounds the gap in r²SCAN+U was typically a third of HSE06's."]}, "run_times": {"this_property": ["r²SCAN+U relaxation in a fixed cell, 11 runs (36 atoms, 5×5×5 k-mesh, spin-polarised): from 2.4 min (1 step) to 31 min (7 steps) on 16 vCPUs, summing to 2.3 h.", "r²SCAN+U single point with band energies, 3 runs (36 atoms, 5×5×5 k-mesh, spin-polarised): from 2.9 min (bands at 50 k-points) to 4.6 min (bands at 51 k-points) on 16 vCPUs (Intel Xeon), summing to 11 min.", "Together these used 40 vCPU-hours."]}}